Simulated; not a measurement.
{"formula": "La2AgAl7", "space_group": "P-4m2", "property": "Bader charges", "method": {"name": "r²SCAN, with Bader's analysis of the density", "program": "our DFT code", "known_error": "In our tests on over 100 crystals, our DFT code's and VASP's mean charges of an element differed by 0.01 e in the median, and by about 0.3 e at most, in perchlorates, where our DFT code's match a calculation with all the electrons."}, "notes": ["Sites are numbered by element in the order of the structure's list, and are given only where an element's atoms differ by 0.05 e or more.", "A Bader charge is not an oxidation state: in a salt it's usually smaller, and in an alloy it also counts how the atoms share the space.", "Our own script averages the atoms' charges, and gives any maximum of the density on a bond between two like atoms of a non-metal or metalloid to those atoms.", "Electrons between the atoms, as in an electride, count as an atom's unless the density has a maximum there."], "caution": "The crystal's structure or ground state is in some doubt; see the notes after the results.", "values": {"mean_charges_e": {"La": 1.36, "Ag": -1.39, "Al": -0.19}, "charges_of_unlike_sites_e": {"Al1": 0.06, "Al2": -0.14, "Al3": -0.12, "Al4": -0.83, "Al5": 0.26}, "mean_basin_volumes_Å3": {"La": 23.8, "Ag": 26.1, "Al": 19.7}}, "structure": {"cell": {"a": 4.37, "c": 11.068}, "sites": [["La", "2g", 0, 0.5, 0.2529], ["Ag", "1a", 0, 0, 0], ["Al", "1b", 0.5, 0.5, 0], ["Al", "1c", 0.5, 0.5, 0.5], ["Al", "1d", 0, 0, 0.5], ["Al", "2g", 0, 0.5, 0.6367], ["Al", "2g", 0, 0.5, 0.8675]], "relaxed_in": "r²SCAN", "starting_structure": "a calculated one from the Open Quantum Materials Database"}, "ground_state": {"method": "r²SCAN", "program": "our DFT code", "energy_above_hull_meV_per_atom": 12, "magnetic_order": "none"}, "notes_on_the_results": {"notes": ["The remaining notes are on the crystal's structure and ground state.", "The crystal lies 12 meV per atom above another structure of this formula, one built by analogy with a form of La₂CuAl₇, in space group P4mm."]}, "run_times": {"this_property": ["Our DFT code, r²SCAN single point with Bader charges (10 atoms, 384 k-points): 30 s on 4 vCPUs (AMD EPYC)."]}}